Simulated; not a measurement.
{"formula": "Cu10Mn2Sb4S13", "space_group": "I-42m", "property": "relaxed structure and formation energy", "method": {"name": "r²SCAN", "program": "dft", "known_error": "On compounds other than oxides and halides in our tests, it missed measured formation enthalpies by 0.06 eV per atom and volumes by 1.6% on average. Its competing phases and elements may have used any of our builds. Put on one zero, their energies agreed within 0.13 meV per atom in nine of ten, but about one magnetic run in fifty ended in another state."}, "notes": ["A learned potential took the relaxation's first steps, and DFT finished it. No distortion of lower symmetry was looked for, except any that an order of spins or orbitals brings, so the crystal may be unstable against one.", "The values with spin–orbit coupling rest on a further run, with no atom moved and the spins started along c. All the others leave it out.", "The hull is built from a list of measured and predicted phases of these elements, in the same method. Most of those were relaxed by a learned potential and then loosely by DFT, which in a few left the potential's cell as it was.", "In our tests the cohesive energies of 22 transition metals missed by 0.4 eV per atom on average, and a compound carries its elements' errors in proportion.", "A label such as Cu1 counts that element's sites, in the structure's order.", "r²SCAN can choose the wrong magnetic order, or give one to a crystal that really has none."], "caution": "Some of these results are doubtful; see the notes after them.", "structure": {"cell": {"a": 10.282, "c": 10.609}, "sites": [["Cu", "4d", 0, 0.5, 0.25], ["Cu", "8f", 0.2226, 0, 0], ["Cu", "8g", 0.2558, 0, 0.5], ["Mn", "4e", 0, 0, 0.2252], ["Sb", "8i", 0.228, 0.228, 0.2394], ["S", "2a", 0, 0, 0], ["S", "8i", 0.1218, 0.1218, 0.6281], ["S", "16j", 0.1125, 0.3642, 0.8836]], "relaxed_in": "r²SCAN", "before_relaxation": {"source": "a calculated one from the Materials Project", "space_group": "I-42m", "cell": {"a": 10.356, "c": 10.64}, "sites": [["Cu", "4d", 0, 0.5, 0.25], ["Cu", "8f", 0.2218, 0, 0], ["Cu", "8g", 0.2524, 0, 0.5], ["Mn", "4e", 0, 0, 0.2224], ["Sb", "8i", 0.229, 0.229, 0.2368], ["S", "2a", 0, 0, 0], ["S", "8i", 0.1185, 0.1185, 0.6301], ["S", "16j", 0.1133, 0.3647, 0.8843]]}}, "values": {"formation_energy_eV_per_atom": -0.382, "energy_above_hull_meV_per_atom": 47, "cohesive_energy_eV_per_atom": 3.62, "band_gap_eV": 0.79, "gap_is_direct": false, "least_direct_gap_eV": 1.01, "density_g_per_cm3": 4.88, "volume_Å3_per_atom": 19.34, "magnetic_order": "antiferromagnetic", "kind_of_order_is_decided_in_this_method": true, "net_moment_μB_per_formula_unit": 0.0, "formation_energy_with_spin_orbit_eV_per_atom": -0.379, "band_gap_with_spin_orbit_eV": 0.76, "dimensions_of_bonding": 3, "is_polar": false, "nearest_neighbours_Å": {"Cu–S": 2.23, "Mn–S": 2.36, "Sb–S": 2.43}, "neighbours": {"Cu1 and Cu3": "4 S at 2.30 to 2.31 Å [CuS₄ tetrahedron, angles 104 to 112°]", "Cu2": "3 S (2 at 2.23 and 1 at 2.29 Å) [distorted CuS₃ trigonal plane]", "Mn": "3 S (2 at 2.36 and 1 at 2.39 Å) [distorted MnS₃ trigonal plane]", "Sb": "3 S (2 at 2.43 and 1 at 2.48 Å) [SbS₃ trigonal pyramid]", "S1": "4 Cu at 2.29 Å and 2 Mn at 2.39 Å", "S2": "2 Cu at 2.31 Å, 1 Mn at 2.36 Å and 1 Sb at 2.48 Å", "S3": "3 Cu (1 at 2.23 and 2 at 2.30 Å) and 1 Sb at 2.43 Å"}, "shortest_distances_of_other_pairs_Å": {"Cu–Cu": 3.24, "Cu–Mn": 3.31, "Mn–Sb": 3.32, "Cu–Sb": 3.46}, "lowest_mixture_of_other_formulas": [{"formula": "Cu9Sb4S12", "space_group": "R3", "share_of_atoms": 0.79, "formation_energy_eV_per_atom": -0.347, "structure_is_by_analogy": true}, {"formula": "MnS", "space_group": "F-43m", "share_of_atoms": 0.138, "formation_energy_eV_per_atom": -1.12, "structure_is_from": "the Materials Project"}, {"formula": "Cu", "share_of_atoms": 0.06}, {"formula": "Sb", "share_of_atoms": 0.011}], "energy_above_that_mixture_meV_per_atom": 47}, "notes_on_the_results": {"notes": ["Through its 4 S, Cu1 shares corners with 8 Cu (Cu–S–Cu 105 to 118°) and 4 Sb. Through its 3 S, Cu2 shares corners with 7 Cu (Cu–S–Cu 90 to 180°), 2 Mn and 2 Sb. Through its 4 S, Cu3 shares corners with 6 Cu (Cu–S–Cu 105 to 114°), 2 Mn and 4 Sb. Through its 3 S, Mn shares corners with 8 Cu, 1 Mn (Mn–S–Mn 180°) and 2 Sb. Through its 3 S, Sb shares corners with 8 Cu and 1 Mn.", "The formation energy is relative to fcc Cu, antiferromagnetic δ-Mn (lower in r²SCAN than its usual form), rhombohedral Sb and orthorhombic S₈.", "The MnS in the mixture lies 45 meV per atom below its usual form, which is in space group Fm-3m (COD 9008675).", "No other structure of this formula was found to lie lower.", "The band gap is indirect, from Γ to the zone-boundary point k = (0, 0, 1). The least direct gap lies at a point near k = (0, 0, 0.56). Here k is in the reciprocal axes of the conventional cell.", "Without a U, the gap in r²SCAN of a compound with moments on an open d shell can be several times too narrow."]}, "run_times": {"relaxation_and_ground_state": ["The learned potential PET-OMat, first guess at the structure, which DFT may not use (29 atoms): 9 s on 4 vCPUs (Intel Xeon).", "r²SCAN single point, 8 runs (spin-polarised): from 58 s (29 atoms, 3×3×3 k-mesh) to 2.1 min (58 atoms, 16 k-points, light settings) on 4 vCPUs, summing to 11 min.", "r²SCAN single point, 3 runs (spin-polarised, light settings): from 21 s (29 atoms, 32 k-points) to 53 s (58 atoms, 16 k-points) on 16 vCPUs (AMD EPYC), summing to 1.7 min.", "r²SCAN relaxation, 2 runs (29 atoms, 32 k-points, spin-polarised): 1.8 min (6 steps) and 3.9 min (5 steps) on 4 vCPUs (Intel Xeon).", "r²SCAN single point with band energies, 4 runs (29 atoms, spin-polarised): from 70 s (3×3×3 k-mesh, bands at 16 k-points) to 6.7 min (72 k-points, bands at 52 k-points) on 4 vCPUs, summing to 16 min.", "r²SCAN+SOC single point with band energies (29 atoms, 3×3×3 k-mesh, bands at 16 k-points): 47 s on 16 vCPUs (AMD EPYC).", "Together these used 2.8 vCPU-hours."]}}